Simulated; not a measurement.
{"formula": "FeRh2Ir", "space_group": "Cm", "property": "plasma frequency and Fermi velocity", "method": {"name": "r²SCAN", "program": "The DFT code and BoltzTraP2 26.3.1", "known_error": "In our tests on 28 metals, its plasma frequencies missed the measured ones by 13% in the median and were mostly too high, most of all in the magnets Fe and FeSn, at 1.7 and 2.6 times the measured."}, "notes": ["BoltzTraP2 interpolated the bands from 1898 irreducible k-points. The sums over the Fermi surface are at 300 K, without spin–orbit coupling. The plasma frequency is Drude's, unscreened. All electrons are taken to have one mean free path λ, which isn't calculated. Correlations that make electrons heavier are left out.", "These are the figures of the magnetic order that is given, and can change much with that order.", "The remaining notes are on the crystal's structure and ground state.", "r²SCAN puts the magnetic metals Cr, Fe and Co too low in energy beside many of their compounds, so one that has been made can seem unstable, most of all where that element is among its competing phases.", "r²SCAN can give a metal moments that are too large, or that the real one lacks, and can choose the wrong order."], "structure": {"cell": {"a": 8.872, "b": 2.695, "c": 4.623, "beta": 101.04}, "sites": [["Fe", "2a", 0, 0, 0], ["Rh", "2a", 0.2526, 0, 0.7588], ["Rh", "2a", 0.4974, 0, 0.4965], ["Ir", "2a", 0.7468, 0, 0.2544]], "relaxed_in": "r²SCAN", "starting_structure": "a calculated one from the Alexandria database"}, "values": {"plasma_frequency_eV": 4.45, "rms_fermi_velocity_1e5_m_per_s": 3.52, "resistivity_times_mean_free_path_1e-16_ohm_m2": 10.2, "lowest_plasma_frequency_eV": 2.51, "highest_plasma_frequency_eV": 6.21, "resistivity_times_mean_free_path_along_best_axis_1e-16_ohm_m2": 5.87, "resistivity_times_mean_free_path_along_worst_axis_1e-16_ohm_m2": 21.9}, "ground_state": {"method": "r²SCAN", "program": "dft", "energy_above_hull_meV_per_atom": 32, "magnetic_order": "antiferromagnetic"}, "notes_on_the_results": {"notes": ["The plasma frequency is 6.21 eV along b, 3.84 along c and 2.51 normal to the bc plane, with a root mean square of 4.45. On their own k-mesh, these sums have 0.83 states per eV and atom at the Fermi level.", "The resistivity times λ is 5.87 × 10⁻¹⁶ Ω m² along b, 13.0 at 6° from c and 21.9 at 6° from the normal to the bc plane, with a harmonic mean of 10.2."]}, "run_times": {"this_property": ["r²SCAN single point with band energies, 14 runs (16 atoms, 1,080 k-points, spin-polarised): from 2.1 min (bands at 104 k-points) to 5.0 min (bands at 320 k-points) on 16 vCPUs (Intel Xeon), summing to 52 min.", "BoltzTraP2, band interpolation and Boltzmann transport, 4 runs (16 atoms, 38 bands): from 6 s (104 irreducible k-points) to 26 s (1,898 irreducible k-points) on 4 vCPUs (AMD EPYC), summing to 49 s.", "Together these used 14 vCPU-hours."]}}